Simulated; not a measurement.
{"defect": "interstitial H", "place": "1.3 Å into the amorphous SiO₂ from interface 1, strained Si₀.₇₅Ge₀.₂₅(110) under SiO₂", "stack": "SiO₂ on strained Si₀.₇₅Ge₀.₂₅(110)", "series": ["interstitial H in a stack of SiO₂ on strained Si₀.₇₅Ge₀.₂₅(110), by its depth at interface 1, strained Si₀.₇₅Ge₀.₂₅(110) under SiO₂"], "model": "The clean cell has 231 atoms and is 10.9 × 11.5 Å in the plane. It repeats 19 Å of Si₀.₇₅Ge₀.₂₅ and 12 Å of amorphous SiO₂, with no vacuum. In the plane the Si₀.₇₅Ge₀.₂₅ has r²SCAN's lattice constant of Si (a = 5.444 Å). The alloy has its share of Ge in each plane, at random, but its atoms that bond to the film's anions are all Si, and so are those that bear H. Its band edges are those of a 16-atom cell, which in r²SCAN lay within 0.06 eV (about 10% of the gap) of the mean of six random 64-atom ones. The film is one small, fully bonded network of about 2.3 g/cm³, which stands in for the glass. The channel's atoms with one, two and three bonds to O number 10, 1 and 0 at interface 1, and 10, 0 and 0 at interface 2. The cell has the bonds of a model of SiO₂ on Si(110). That is one of 48 networks that were annealed by switching bonds under a model of springs, with six H atoms on chosen sorts of site. The learned potential PET-MAD relaxed the lowest, and r²SCAN chose among eight for a low energy, a clean gap, a small field in the channel and a usual density. The cell was aged until 47 anneals and pushes with PET-MAD proposed nothing that r²SCAN put 0.01 eV lower. r²SCAN then relaxed its atoms and its period. A real interface has many local structures, and this is only one.", "method": "Plane-wave PAW DFT in our DFT code, with waves that fade out about a cutoff of 510 eV and end at 561, the one k-point (¼, ¼, ¼) and 0.01 eV of Gaussian smearing. The meta-GGA r²SCAN and the screened hybrid HSE06 each relaxed all the atoms, at a fixed lattice. The learned potential PET-MAD, which knows no charge, relaxed 72 starts near this site and proposed 26 forms. Rough neutral single points, and then the relaxed states' orbitals, suggested which charges could be stable with the Fermi level between about -1.6 and 2.5 eV on HSE06's scale below. No charge past ±4 was tried, nor past ±2 in a cell that differs from the clean one only by an O atom or an added H. r²SCAN relaxed the likeliest forms, and some that were built by rule, with the charge +1, 0 or −1. In each charge that it held, it also relaxed any new form among the lowest two that another learned potential found from those forms and 32 or more distortions. That search had two rounds, whose starts and forms are counted together, repeats included. The second had more and other distortions, and handed up to twice as many forms to r²SCAN. HSE06 relaxed the lowest of them and further starts, with the charge +1, 0 or −1. Each charge's lowest state was then solved again, in every functional, with a free spin and a search for lower electronic states. A charge counts only if it stays at the defect. Its periodic images are removed by this study's own solution of Komsa and Pasquarello's model, with a Gaussian charge and a fitted dipole between layers of calculated permittivity, lined up at the far atoms. As a check, HSE06 relaxed each state again in a cell of twice the area, without that search. A layer's band edges are calculated apart, in the same functional on a k-mesh, and lined up by the potential at its inner atoms. They are the bulk material's, and lack a thin layer's confinement, though a monolayer's are those of the lone sheet. A crystal's have r²SCAN's shift from spin–orbit coupling, which nothing else has, and a glass's lie in the tails of its bands. No energy has vibrations or temperature.", "known_errors": "Against 10 measured levels of dangling bonds at Si and SiC under SiO₂, HSE06 was 0.58 eV off on average (28% of the gap). That failed our check, as it did no better between like cases than predicting no change. On Si its +1/0 levels were on average 0.31 eV too low (28%), and its 0/−1 levels 0.13 eV too high (12%). Against 46 measured levels of main-group defects in bulk crystals, placed in the middle of such stacks' channels, HSE06 gave a value for 43, and was 0.13 eV off on average (7% of the gap). That missed our marks, but beat predicting no change between like cases. Against 24 measured levels of transition metals placed likewise, HSE06 was 0.18 eV off on average (13% of the gap). That passed our check. Against 9 measured levels in insulators, which are less surely assigned, HSE06 gave a value for 7, and was 0.54 eV off on average (8% of the insulator's calculated gap), mostly too low. That missed our marks, but beat predicting no change between like cases. Against 36 measured valence offsets at insulators, HSE06 was 0.73 eV off on average (36% of their size), mostly too low. That missed our marks, but beat predicting no change between like cases. HSE06's isotropic hyperfine couplings were a median of 22% from 9 measured ones. That missed our marks, but beat predicting no change between like cases. A 4×4 k-mesh moved r²SCAN's formation energies of seven defects by up to 0.03 eV (about 1%) in a stack on Si that is 12 Å wide, and a Si vacancy's by 0.18 eV (about 5%) in one of 11 Å. The search for forms had one round unless the method says two, and it can miss a lower one, above all in a glass. After one round, a harder search put some charge over 0.1 eV lower in r²SCAN in 18 of 70 random defects, by 0.55 eV on average (19% of those formation energies) and up to 1.3. After two, a third round did so in 8 of 50 others, by 0.47 eV on average (23% of those formation energies) and up to 1.0. A state with fewer than two unpaired electrons had our DFT code's light search for lower electronic states, and its standard one lowered none of 180 such states. In 139 defects, VASP's r²SCAN levels on the same structures differed by 0.02 eV on average (0.8% of the first layer's HSE06 gap).", "notes": ["In charge 0 an unpaired electron is centred there. A carrier on such an atom counts as staying at the defect, but the place given and the model of the images don't follow it there. ", "The defect may have further levels in its own layer's wider gap, since a charge whose orbital lies in the bands of Si₀.₇₅Ge₀.₂₅ can't be kept on it here."], "conventions": "Edges, levels and orbitals count from each functional's own valence edge of Si₀.₇₅Ge₀.₂₅, where that layer comes nearest to the defect. A formation energy has the Fermi level there, and exchanges atoms with H₂ molecules. Atoms keep their numbers in the clean stack. The near atoms' places count from the defect's centre, with z across the layers. Each is at its periodic image nearest that, so a bond may cross the cell's edge. An IAO charge is an atom's charge in our DFT code's intrinsic atomic orbitals. A distortion includes any shift of whole layers against each other, which so small a cell can exaggerate.", "band_edges_eV": {"HSE06": {"Si₀.₇₅Ge₀.₂₅": {"valence": 0.0, "conduction": 0.9}, "amorphous SiO₂": {"valence": -3.81, "conduction": 3.66}}, "HISS": {"Si₀.₇₅Ge₀.₂₅": {"valence": 0.0, "conduction": 1.16}, "amorphous SiO₂": {"valence": -4.32, "conduction": 4.23}}, "TASK": {"Si₀.₇₅Ge₀.₂₅": {"valence": 0.0, "conduction": 0.82}, "amorphous SiO₂": {"valence": -3.56, "conduction": 4.94}}, "r²SCAN": {"Si₀.₇₅Ge₀.₂₅": {"valence": 0.0, "conduction": 0.55}, "amorphous SiO₂": {"valence": -3.21, "conduction": 3.16}}, "G₀W₀ from HSE06, in the bulk crystal, on HSE06's scale, with no like correction to the defect's levels": {"known_error": "G₀W₀'s edges aren't shown to be better than the hybrids'.", "Si₀.₇₅Ge₀.₂₅": {"valence": -0.55, "conduction": 0.61}}}, "lowest held charges as the Fermi level rises through the gap of Si₀.₇₅Ge₀.₂₅": {"HSE06": ["+1", "−1"], "HISS": ["+1", "−1"], "TASK": ["0", "−1"], "r²SCAN": ["+1", "−1"]}, "charge_transition_levels": [{"charges": "+1/0", "eV": {"HSE06": 0.67, "HISS": 0.84, "TASK": -0.1, "r²SCAN": 0.23}, "against Si₀.₇₅Ge₀.₂₅": {"in the gap": ["HSE06", "HISS", "r²SCAN"], "under the valence edge": ["TASK"]}, "in_HSE06": {"both_charges_can_be_the_lowest": false, "mass_weighted_distortion_angstrom_root_u": 7.4, "note": "The two charges differ in their bonds, so the distortion and any relaxation energy include that rebonding, which may have a barrier.", "from the edges of Si₀.₇₅Ge₀.₂₅, eV": {"over_valence": 0.67, "under_conduction": 0.23}, "from the edges of amorphous SiO₂, eV": {"over_valence": 4.48, "under_conduction": 2.99}, "eV in a cell of twice the area": 0.62}}, {"charges": "+1/−1", "eV": {"HSE06": 0.47, "HISS": 0.69, "TASK": 0.0, "r²SCAN": 0.14}, "against Si₀.₇₅Ge₀.₂₅": {"in the gap": ["HSE06", "HISS", "TASK", "r²SCAN"]}, "in_HSE06": {"both_charges_can_be_the_lowest": true, "mass_weighted_distortion_angstrom_root_u": 7.3, "note": "The two charges differ in their bonds, so the distortion and any relaxation energy include that rebonding, which may have a barrier.", "from the edges of Si₀.₇₅Ge₀.₂₅, eV": {"over_valence": 0.47, "under_conduction": 0.43}, "from the edges of amorphous SiO₂, eV": {"over_valence": 4.28, "under_conduction": 3.19}, "eV in a cell of twice the area": 0.47}}, {"charges": "0/−1", "eV": {"HSE06": 0.26, "HISS": 0.55, "TASK": 0.1, "r²SCAN": 0.04}, "against Si₀.₇₅Ge₀.₂₅": {"in the gap": ["HSE06", "HISS", "TASK", "r²SCAN"]}, "in_HSE06": {"both_charges_can_be_the_lowest": false, "mass_weighted_distortion_angstrom_root_u": 4.2, "from the edges of Si₀.₇₅Ge₀.₂₅, eV": {"over_valence": 0.26, "under_conduction": 0.63}, "from the edges of amorphous SiO₂, eV": {"over_valence": 4.07, "under_conduction": 3.4}, "at the fixed atoms of charge 0": {"relaxation_energy_eV": 0.42}, "eV in a cell of twice the area": 0.31}}], "U = E(q+1) + E(q−1) − 2E(q), in eV, by q": {"0": {"HSE06": -0.41, "HISS": -0.29, "TASK": 0.19, "r²SCAN": -0.19}}, "agreement_of_the_functionals": {"formation_energies_of_one_sign": "3 of 3"}, "run_times": ["r²SCAN relaxation in our DFT code, 24 runs (231 to 232 atoms): 51 to 1,234 s each on 16 vCPUs (AMD EPYC, AMD EPYC 9755, Intel Xeon).", "search of the defect's forms with the learned potential PET-MAD, 2 runs (232 atoms): 456 to 675 s each on 16 vCPUs (AMD EPYC).", "r²SCAN single point with a search for lower states in our DFT code, 4 runs (231 to 232 atoms): 130 to 481 s each on 16 vCPUs (AMD EPYC, AMD EPYC 9755, Intel Xeon).", "r²SCAN rough single points on the proposed forms in our DFT code, 8 runs (232 atoms): 30 to 338 s each on 16 vCPUs (Intel Xeon, Intel Xeon 6975P-C).", "relaxations with a learned potential, and not DFT, 4 runs (232 atoms): 7 to 10 s each on one shared H100.", "HSE06 relaxation in our DFT code, 4 runs (231 to 232 atoms): 279 to 929 s each on 16 vCPUs (AMD EPYC, AMD EPYC 9755, Intel Xeon).", "HSE06 single point with a search for lower states in our DFT code (231 atoms): 31 s on one H200.", "HSE06 single point with a search for lower states in our DFT code, 4 runs (232 atoms): 689 to 1,401 s each on 32 vCPUs (AMD EPYC, AMD EPYC 9755, Intel Xeon).", "HISS single point with a search for lower states in our DFT code, 3 runs (232 atoms): 574 to 613 s each on 32 vCPUs (AMD EPYC).", "HISS single point with a search for lower states in our DFT code (231 atoms): 48 s on one H200.", "TASK single point with a search for lower states in our DFT code, 4 runs (231 to 232 atoms): 124 to 531 s each on 16 vCPUs (AMD EPYC, Intel Xeon).", "HSE06 relaxation in our DFT code (462 atoms): 39 s on one H200.", "HSE06 relaxation in our DFT code, 3 runs (463 atoms): 36 to 70 s each on one H100."]}